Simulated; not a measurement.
{"material": "amorphous Hf₅₀Ti₃₂La₁₈ oxide", "family": "amorphous high-κ oxides", "design": {"base": "Hf", "second": "Ti", "second_percent": 32, "third": "La", "third_percent": 18, "fourth": null, "fourth_percent": 0, "nitrogen": 0}, "nominal_atomic_percent": {"Hf": 17.18, "La": 6.19, "O": 65.64, "Ti": 11.0}, "method": "One cell of this glass, which learned potentials quenched from the melt and DFT then relaxed. One cell's values scatter about the glass's. Springs kept the hot anions from pairing. So fast a quench leaves more disorder than a real glass has, and the composition may really crystallise or unmix. VASP then calculated the cells in r²SCAN+rVV10 at one k-point, without spin. A cell counts as relaxed if no force is over 0.15 eV/Å. A learned potential proposes how the ions follow a strain or a field, and directions in which it slides are pinned. That can leave one cell's modulus a fifth too high. The moduli are Voigt's averages, an upper bound. Neighbours are counted within 1.32 times the cation's usual distance to its three nearest anions, and their means are over the cations. The mean bond length averages each kind of bond's median. The formation energy is from the elements' crystals and molecules, whose runs had their own cutoff and k-meshes, with no correction. The electrons' responses are plain r²SCAN's. The spectrum is of independent electrons on a finer mesh, with the empty bands raised by HSE06's shift. Tauc's line is fitted where α is 30,000 to 200,000 per cm, and no gap is given where it ends well below the cells' lowest transitions. The index is at 633 nm, from ε∞ in a finite field, with that spectrum's dispersion.", "check_against_measurements": {"summary": "Against measurements on dense films and bulk glasses of oxides and oxynitrides, this method's mean error, and its root-mean-square error in a change, were: density 1% low and 5% (45 cases); Young's modulus 18% low and 21% (29 cases); index 1% high and 3% (34 cases); dielectric constant κ 3% low and 37% (76 cases); Tauc gap 13% low and 23% (31 cases, and 1 with no value). Over amorphous materials of all sorts, they were 1% high and 2% for 50 bond lengths, and 1% high and 13% for 53 coordination numbers. No formation energy or thermal conductivity was compared.", "properties": {"density": {"bar": "met", "least_change_taken_as_resolved": "12%"}, "Young's modulus": {"bar": "missed, with an error in a change of 21% (23% among films), against a bar of 11% and 64% for predicting no change", "least_change_taken_as_resolved": "26%"}, "refractive index": {"bar": "missed, with an error in a change of 4.1% among films, against a bar of 3.5% and 19% for predicting no change", "least_change_taken_as_resolved": "7%"}, "dielectric constant κ": {"bar": "missed, with an error in a change of 37% (45% among films), against a bar of 15% and 90% for predicting no change", "least_change_taken_as_resolved": "57%"}, "Tauc gap": {"bar": "missed, with an error in a change of 23%, against a bar of 9% and 39% for predicting no change", "least_change_taken_as_resolved": "26%"}, "mean bond length": {"bar": "missed, with an error in a change of 2.7% among films, against a bar of 2% and 22% for predicting no change", "least_change_taken_as_resolved": "4%"}, "mean coordination number": {"bar": "missed, with an error in a change of 13% (15% among films), against a bar of 10% and 69% for predicting no change", "least_change_taken_as_resolved": "17%"}}}, "atoms_in_the_cell": {"Hf": 17, "La": 6, "O": 65, "Ti": 11}, "density_g_per_cm3": 7.205, "youngs_modulus_gpa": 128.636, "mean_coordination": 6.206, "mean_bond_length_angstrom": 2.147, "formation_energy_ev_per_atom": -3.63, "bulk_modulus_gpa": 121.345, "shear_modulus_gpa": 48.604, "failures": [], "structure_from_the_learned_potential": {"cubic_cell_side_angstrom": 10.791, "positions_angstrom": {"Hf": [[5.453, 8.066, 4.245], [8.224, 7.814, 5.777], [1.286, 9.441, 8.63], [7.047, 2.361, 7.153], [6.997, 3.405, 3.298], [9.876, 0.05, 6.358], [4.779, 5.492, 6.068], [7.634, 6.467, 2.244], [8.948, 4.682, 5.559], [3.81, 1.437, 2.125], [8.664, 6.437, 8.896], [9.518, 8.937, 0.863], [4.283, 2.573, 5.506], [2.305, 10.108, 4.797], [0.252, 7.271, 3.519], [5.496, 8.624, 1.007], [6.339, 3.71, 10.555]], "La": [[0.809, 6.187, 0.142], [4.433, 0.778, 9.433], [0.92, 2.906, 3.819], [3.722, 5.312, 2.66], [5.141, 8.676, 7.525], [1.399, 5.897, 6.751]], "O": [[6.257, 10.267, 8.75], [5.043, 7.769, 10.011], [9.82, 4.688, 0.849], [10.038, 9.96, 8.235], [6.625, 9.355, 5.589], [7.51, 7.603, 3.879], [1.033, 7.767, 7.729], [5.887, 9.717, 3.09], [7.407, 5.317, 9.846], [7.088, 1.338, 2.868], [4.107, 9.428, 5.194], [2.502, 2.843, 10.342], [7.505, 8.145, 0.942], [5.582, 3.788, 6.747], [10.33, 5.22, 8.761], [5.1, 2.445, 0.89], [6.152, 6.953, 5.926], [4.646, 4.566, 9.647], [0.293, 10.465, 0.121], [8.147, 5.037, 3.685], [9.789, 7.645, 10.125], [7.871, 8.259, 8.001], [0.02, 4.179, 5.552], [0.566, 8.716, 1.975], [1.293, 5.758, 2.822], [8.849, 10.535, 2.086], [2.944, 3.039, 2.763], [2.359, 0.077, 2.942], [8.416, 6.069, 6.92], [1.384, 3.502, 7.854], [3.11, 4.327, 5.663], [9.542, 7.167, 2.058], [5.699, 1.163, 6.158], [10.328, 2.45, 9.909], [9.271, 2.707, 2.865], [10.64, 0.792, 4.391], [8.692, 3.566, 7.495], [2.464, 1.575, 5.402], [8.219, 0.687, 7.502], [2.254, 5.488, 9.127], [4.761, 1.286, 3.892], [4.019, 6.465, 7.632], [1.231, 10.512, 6.582], [10.669, 1.89, 7.011], [3.592, 8.78, 1.701], [9.863, 6.564, 4.981], [1.526, 8.326, 4.592], [2.797, 0.448, 0.496], [5.57, 7.049, 2.348], [7.713, 3.056, 5.203], [8.345, 10.375, 10.505], [0.546, 2.221, 1.423], [1.878, 8.483, 10.387], [3.327, 9.793, 8.327], [7.889, 2.329, 0.501], [1.598, 0.847, 8.888], [4.012, 6.631, 4.521], [3.541, 2.304, 7.696], [6.655, 4.646, 1.654], [3.212, 6.166, 0.566], [6.323, 2.387, 9.032], [5.292, 3.982, 4.162], [8.132, 0.447, 4.949], [9.632, 9.105, 5.488], [5.752, 10.652, 0.657]], "Ti": [[1.706, 1.596, 7.177], [7.368, 0.614, 1.06], [8.096, 10.037, 8.697], [1.081, 1.284, 10.66], [3.932, 6.283, 9.719], [9.066, 0.926, 3.484], [2.958, 3.709, 8.945], [9.695, 2.997, 0.937], [2.066, 9.512, 1.16], [10.314, 3.354, 8.31], [6.261, 0.098, 4.516]]}}, "structure_relaxed_by_dft": {"cubic_cell_side_angstrom": 10.779, "positions_angstrom": {"Hf": [[5.43, 8.06, 4.215], [8.198, 7.796, 5.758], [1.266, 9.441, 8.638], [7.037, 2.366, 7.155], [6.994, 3.392, 3.307], [9.859, 0.057, 6.367], [4.784, 5.481, 6.041], [7.612, 6.452, 2.23], [8.936, 4.678, 5.546], [3.839, 1.387, 2.13], [8.649, 6.446, 8.877], [9.518, 8.924, 0.875], [4.278, 2.561, 5.5], [2.27, 10.074, 4.803], [0.251, 7.211, 3.493], [5.508, 8.628, 0.983], [6.308, 3.725, 10.551]], "La": [[0.804, 6.19, 0.103], [4.414, 0.801, 9.427], [0.955, 2.923, 3.83], [3.741, 5.275, 2.631], [5.127, 8.684, 7.502], [1.407, 5.936, 6.692]], "O": [[6.244, 10.252, 8.779], [5.031, 7.769, 9.988], [9.8, 4.691, 0.864], [10.023, 9.971, 8.244], [6.625, 9.359, 5.557], [7.49, 7.593, 3.859], [0.988, 7.765, 7.738], [5.874, 9.722, 3.08], [7.406, 5.331, 9.864], [7.099, 1.324, 2.872], [4.069, 9.385, 5.191], [2.486, 2.854, 10.3], [7.501, 8.144, 0.935], [5.563, 3.777, 6.761], [10.311, 5.223, 8.754], [5.054, 2.464, 0.868], [6.131, 6.965, 5.901], [4.638, 4.582, 9.629], [0.307, 10.444, 0.13], [8.138, 5.027, 3.666], [9.783, 7.651, 10.105], [7.856, 8.254, 7.988], [0.024, 4.178, 5.55], [0.59, 8.652, 1.954], [1.294, 5.674, 2.855], [8.856, 10.504, 2.098], [2.989, 2.995, 2.793], [2.383, 0.04, 2.941], [8.378, 6.049, 6.911], [1.385, 3.502, 7.829], [3.102, 4.311, 5.664], [9.525, 7.158, 2.058], [5.705, 1.159, 6.157], [10.316, 2.463, 9.907], [9.268, 2.698, 2.887], [10.676, 0.754, 4.384], [8.683, 3.562, 7.487], [2.47, 1.539, 5.392], [8.191, 0.677, 7.494], [2.247, 5.497, 9.077], [4.8, 1.299, 3.892], [4.022, 6.477, 7.606], [1.223, 10.491, 6.592], [10.651, 1.898, 6.994], [3.605, 8.761, 1.683], [9.838, 6.558, 4.976], [1.49, 8.283, 4.6], [2.8, 0.452, 0.496], [5.564, 7.052, 2.32], [7.683, 3.065, 5.208], [8.34, 10.375, 10.509], [0.546, 2.211, 1.436], [1.902, 8.464, 10.365], [3.307, 9.808, 8.308], [7.872, 2.348, 0.537], [1.579, 0.854, 8.883], [4.003, 6.607, 4.492], [3.531, 2.293, 7.67], [6.592, 4.638, 1.67], [3.188, 6.139, 0.552], [6.321, 2.39, 9.043], [5.297, 4.0, 4.189], [8.161, 0.48, 4.956], [9.595, 9.104, 5.503], [5.739, 10.673, 0.68]], "Ti": [[1.706, 1.588, 7.17], [7.378, 0.616, 1.063], [8.08, 10.025, 8.697], [1.088, 1.291, 10.664], [3.913, 6.296, 9.69], [9.107, 0.912, 3.486], [2.955, 3.722, 8.9], [9.681, 2.997, 0.945], [2.076, 9.488, 1.158], [10.307, 3.363, 8.298], [6.292, 0.116, 4.508]]}}, "run_times": ["melt and quench on the learned potential PET-MAD-S 1.6 (with VASP's single points, to correct its pressure), 6 runs (99 atoms): 7,313 to 14,663 s each on 4 vCPUs (AMD EPYC).", "r²SCAN+rVV10 relaxation in VASP, 6 runs (99 atoms): 715 to 3,527 s each on 16 vCPUs (AMD EPYC, Intel Xeon).", "r²SCAN response to a field in VASP, 4 runs (99 atoms): 2,209 to 3,657 s each on 16 vCPUs (AMD EPYC, Intel Xeon).", "r²SCAN+rVV10 force constants in VASP, 4 runs (99 atoms): 822 to 1,049 s each on 16 vCPUs (AMD EPYC, Intel Xeon).", "r²SCAN+rVV10 elastic constants in VASP, 5 runs (99 atoms): 1,598 to 2,086 s each on 16 vCPUs (AMD EPYC, Intel Xeon).", "HSE06 levels in VASP, 4 runs (99 atoms): 238 to 597 s each on 16 vCPUs (AMD EPYC).", "r²SCAN optical spectrum in VASP, 4 runs (99 atoms): 1,094 to 1,331 s each on 16 vCPUs (AMD EPYC).", "r²SCAN+rVV10 elastic constants in VASP, with no result: 2,387 s on 16 vCPUs (AMD EPYC)."]}